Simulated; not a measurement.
{"series": "F adatoms on faces of Al", "what_changes": "the face", "about": "These values are gathered from the members' own records, and the series may have further members that aren't given here. A pair of members is compared in the methods that have both. The methods disagree on it if two put it in opposite orders, each by more than any stated margin, and it's otherwise too close to tell if one is within that margin. Signs are counted likewise. A percentage is null where the mean size is within the margin. Agreement between methods doesn't show that they're right.", "quantities": [{"quantity": "barrier for hopping, in the easiest direction, in eV", "methods_and_checks": ["Plane-wave PAW in the DFT code. Sites and paths were searched on a learned potential that was corrected to each member's first method, and were converged in every semilocal one, while any hybrid's values are single points. A barrier for hopping is the highest saddle on the lowest route that was found from the adatom's lowest site to a copy of it, less that site's energy. On flat faces, mostly of metals, r²SCAN+rVV10's barriers have a median error of 26% against 87 measurements, which misses our mark of 20%."], "members": [{"member": "Al(100)", "r²SCAN+rVV10": 0.221, "PBEsol": 0.21, "RPBE": 0.112}, {"member": "Al(110)", "r²SCAN+rVV10": 0.244, "PBEsol": 0.182, "RPBE": 0.284}, {"member": "Al(111)", "r²SCAN+rVV10": 0.234, "PBEsol": 0.182, "RPBE": 0.295}], "agreement": {"margin": 0.02, "all methods": {"on_each_member's_sign": {"agree": 3, "disagree": 0}, "on_each_pair's_order": {"agree": 0, "disagree": 2, "too_close_to_tell": 1}}, "PBEsol against r²SCAN+rVV10": {"on_each_member's_sign": {"agree": 3, "disagree": 0}, "on_each_pair's_order": {"agree": 0, "disagree": 1, "too_close_to_tell": 2}, "mean_difference": -0.0417, "mean_absolute_difference_as_percent_of_the_mean_size": 17.9, "mean_absolute_difference_in_changes_between_members_as_percent_of_their_mean_size": null}, "RPBE against r²SCAN+rVV10": {"on_each_member's_sign": {"agree": 3, "disagree": 0}, "on_each_pair's_order": {"agree": 1, "disagree": 0, "too_close_to_tell": 2}, "mean_difference": -0.00267, "mean_absolute_difference_as_percent_of_the_mean_size": 30.0, "mean_absolute_difference_in_changes_between_members_as_percent_of_their_mean_size": null}}}, {"quantity": "adsorption energy, in eV", "methods_and_checks": ["Plane-wave PAW in the DFT code. Sites and paths were searched on a learned potential that was corrected to each member's first method, and were converged in every semilocal one, while any hybrid's values are single points. An adsorption energy is from the clean slab and the free atom, and is negative where the atom binds. Against 26 measured adsorption energies of metal atoms, nearly all on metals, r²SCAN+rVV10's median error is 26% (0.53 eV; always guessing the measured median gives 15%), and it binds too strongly in 21. That misses our mark of 10%."], "members": [{"member": "Al(100)", "r²SCAN+rVV10": -5.245, "PBEsol": -5.529, "RPBE": -4.904}, {"member": "Al(110)", "r²SCAN+rVV10": -5.553, "PBEsol": -5.77, "RPBE": -5.287}, {"member": "Al(111)", "r²SCAN+rVV10": -5.132, "PBEsol": -5.425, "RPBE": -4.95}], "agreement": {"margin": 0.02, "all methods": {"on_each_member's_sign": {"agree": 3, "disagree": 0}, "on_each_pair's_order": {"agree": 2, "disagree": 1}}, "PBEsol against r²SCAN+rVV10": {"on_each_member's_sign": {"agree": 3, "disagree": 0}, "on_each_pair's_order": {"agree": 3, "disagree": 0}, "mean_difference": -0.265, "mean_absolute_difference_as_percent_of_the_mean_size": 5.0, "mean_absolute_difference_in_changes_between_members_as_percent_of_their_mean_size": 18.1}, "RPBE against r²SCAN+rVV10": {"on_each_member's_sign": {"agree": 3, "disagree": 0}, "on_each_pair's_order": {"agree": 2, "disagree": 1}, "mean_difference": 0.263, "mean_absolute_difference_as_percent_of_the_mean_size": 5.0, "mean_absolute_difference_in_changes_between_members_as_percent_of_their_mean_size": 37.8}}}]}